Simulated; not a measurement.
{"formula": "Au", "space_group": "Fm-3m", "property": "relaxed structure and ground state", "method": {"name": "r²SCAN0", "program": "dft", "in_general": "The crystal is relaxed with density functional theory in a plane-wave PAW code, using r²SCAN0, a hybrid of r²SCAN with a quarter of exact exchange, with spin. DFT starts from a learned potential's guess (PET-MAD or PET-OMat) where that lies near the starting structure, and from the starting structure too where the guess goes far. A few collinear magnetic orders are tried wherever a moment survives, and the relaxation keeps the starting symmetry unless such an order lowers it. All this is at 0 K, for perfectly ordered crystals, without zero-point energy, spin–orbit coupling, a Hubbard U or long-range dispersion forces. Here r²SCAN relaxes each crystal first and searches its magnetic orders. r²SCAN0 then relaxes it again on a coarser k-mesh, and its energy is corrected to the usual mesh by the change that r²SCAN shows between the two. In HSE06, where we tested it, that leaves an error of about 2 meV per atom in an insulator, and up to 20 in a metal. Where both functionals give a crystal no moments and a gap of over 0.15 eV, and r²SCAN shows that the coarser mesh displaces its structure, that is corrected in the same way."}, "notes": ["r²SCAN0 began from r²SCAN's result, and ran on a coarser k-mesh. Its energy is corrected to the usual mesh by the change that r²SCAN shows between the two, which in a metal leaves it uncertain by 5 to 20 meV per atom."], "structure": {"cell": {"a": 4.114}, "sites": [["Au", "4a", 0, 0, 0]], "relaxed_in": "r²SCAN0", "starting_structure": "a measured one from the Crystallography Open Database", "before_relaxation": {"space_group": "Fm-3m", "cell": {"a": 4.072}, "sites": [["Au", "4a", 0, 0, 0]]}}, "values": {"volume_Å3_per_atom": 17.41, "density_g_per_cm3": 18.79, "formation_energy_eV_per_atom": 0.0, "band_gap_eV": 0.0, "magnetic_order": "none"}, "measured": ["Measured at 293 K: a = 4.072 Å (Suh et al., Journal of Materials Science, 1988; COD 9013035). The relaxed volume is 3.1% larger."], "notes_on_the_results": {"notes": ["Relaxed Au: space group Fm-3m, 1 atom in the primitive cell, 17.41 Å³ per atom, 18.79 g/cm³", "Neighbours: Au has 12 Au at 2.91 Å [cuboctahedron].", "Formation energy: 0.000 eV per atom, from fcc Au (space group Fm-3m).", "Magnetism: no moments. No lower state with moments came from a search in r²SCAN.", "r²SCAN had relaxed the crystal to 17.54 Å³ per atom.", "Band gap (r²SCAN0): none, so it is a metal."]}, "run_times": {"this_calculation": ["r²SCAN single point, 5 runs (1 atom): from 1 s (14×14×14 k-mesh, light settings) to 6 s (23×23×23 k-mesh) on 4 vCPUs, summing to 13 s.", "r²SCAN relaxation, 2 runs (1 atom): 7 s (17×17×17 k-mesh, 5 steps) and 10 s (23×23×23 k-mesh, 4 steps) on 4 vCPUs (Intel Xeon).", "r²SCAN0 relaxation (1 atom, 14×14×14 k-mesh, 4 steps): 84 s on 16 vCPUs (Intel Xeon).", "Together these used 24 vCPU-minutes."]}}